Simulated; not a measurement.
{"formula": "Cr3B4", "space_group": "Immm", "property": "relaxed structure and ground state", "method": {"name": "r²SCAN+D3", "program": "dft", "in_general": "The crystal is relaxed with density functional theory in a plane-wave PAW code, using r²SCAN+D3, with spin. That is r²SCAN, a meta-GGA functional, with the D3(BJ) correction for dispersion forces. DFT starts from a learned potential's guess (PET-MAD or PET-OMat) where that lies near the starting structure, and from the starting structure too where the guess goes far. A few collinear magnetic orders are tried wherever a moment survives, and the relaxation keeps the starting symmetry unless such an order lowers it. All this is at 0 K, for perfectly ordered crystals, without zero-point energy, spin–orbit coupling or a Hubbard U. D3 adds an attraction between pairs of atoms, whose strength goes by their elements and their numbers of neighbours. It is used with Becke–Johnson damping and without its three-body term. D4 has one, but its pair terms differ too, since they depend on charges and have other fitted numbers. In the binding between layers, chains or molecules, that difference outweighed the triples in about half of 38 crystals that we compared. For some elements the pairs' strength can change abruptly with the number of neighbours, which put steps of up to 75 meV per atom in the energies of their measured crystals as we scaled the cells. Such steps turned up with Cr, Mn, Fe, Co, Ni, Ge, Mo, Tc, Ru, Pd, In, Sn, W, Re, Tl and Pb, though seldom with some of them.", "caveats": ["In our tests, without D3, r²SCAN made most magnetic metals' net moments too large, a few by over half. A weak moment can be several times too large, and even a large one may not be real.", "r²SCAN puts the magnetic metals Cr, Fe and Co too low in energy beside many of their compounds, so one that has been made can seem unstable, most of all where that element is among its competing phases. In our tests, the formation energies of CoSb, Co₂P, Zr₂Co, HfCo₂, FeGe, FeSi and Cr₃Si lay about 0.1 to 0.2 eV per atom above measured ones, but those of Pt's alloys with Cr or Fe (CrPt₃, FePt, FePt₃ and Fe₃Pt) lay about as far below."]}, "notes": ["r²SCAN puts the magnetic metals Cr, Fe and Co too low in energy beside many of their compounds, so one that has been made can seem unstable, most of all where that element is among its competing phases. In our tests, the formation energies of CoSb, Co₂P, Zr₂Co, HfCo₂, FeGe, FeSi and Cr₃Si lay about 0.1 to 0.2 eV per atom above measured ones, but those of Pt's alloys with Cr or Fe (CrPt₃, FePt, FePt₃ and Fe₃Pt) lay about as far below.", "In our tests, without D3, r²SCAN made most magnetic metals' net moments too large, a few by over half. A weak moment can be several times too large, and even a large one may not be real.", "The dispersion term of r²SCAN+D3 can change abruptly with an atom's number of neighbours. As we scaled measured crystals' cells, this put steps of up to 53 meV per atom in the energies of some with Cr. We didn't check this crystal or its elements' references for such a step. One could make its cell and energy wrong."], "values": {"volume_Å3_per_atom": 7.94, "density_g_per_cm3": 5.95, "formation_energy_eV_per_atom": -0.409, "band_gap_eV": 0.0, "magnetic_order": "antiferromagnetic", "net_spin_moment_μB_per_formula_unit": 0.0, "largest_atomic_spin_moment_μB": 1.51}, "structure": {"cell": {"a": 2.916, "b": 2.969, "c": 12.835}, "sites": [["Cr", "2a", 0, 0, 0], ["Cr", "4j", 0.5, 0, 0.1856], ["B", "4i", 0, 0, 0.4338], ["B", "4j", 0.5, 0, 0.3593]], "relaxed_in": "r²SCAN+D3", "starting_structure": "a measured one from the Crystallography Open Database", "before_relaxation": {"space_group": "Immm", "cell": {"a": 2.952, "b": 2.986, "c": 13.02}, "sites": [["Cr", "2a", 0, 0, 0], ["Cr", "4j", 0.5, 0, 0.1861], ["B", "4i", 0, 0, 0.4351], ["B", "4j", 0.5, 0, 0.3607]]}}, "measured": ["Measured at an unlisted temperature: a = 2.952 Å, b = 2.986 Å and c = 13.020 Å (Acta Chemica Scandinavica, 1961; COD 1511725). The relaxed volume is 3.2% smaller. In the measured cell, the relaxed fractional coordinates put every atom within 0.02 Å of its measured place."], "notes_on_the_results": {"notes": ["Relaxed Cr₃B₄: space group Immm, 7 atoms in the primitive cell, 7.94 Å³ per atom, 5.95 g/cm³", "Neighbours: Cr1 has 12 B (8 at 2.25 and 4 at 2.34 Å) and 8 Cr (4 at 2.79, 2 at 2.92 and 2 at 2.97 Å). Cr2 has 7 B (2 at 2.13, 4 at 2.16 and 1 at 2.23 Å) and 10 Cr at 2.66 to 2.97 Å. B1 has 3 B (1 at 1.70 and 2 at 1.74 Å) and 6 Cr (2 at 2.13 and 4 at 2.25 Å). B2 has 2 B at 1.74 Å (113° apart) and 7 Cr (4 at 2.16, 1 at 2.23 and 2 at 2.34 Å).", "Formation energy: −0.409 eV per atom, from antiferromagnetic bcc Cr (space group Im-3m) and α-rhombohedral B (space group R-3m).", "Magnetism: antiferromagnetic, with no net moment. Spins are opposed in half of the Cr2–Cr2 pairs at 2.66 Å and in half of the Cr1–Cr2 pairs at 2.79 Å. The moments within atomic spheres, whose radii are about 0.4 of each atom's shortest bond and so grow with it, are Cr1 ±1.51, Cr2 ±0.81 μB.", "This is the lowest state found from 17 collinear starts. On the structure relaxed from parallel spins, rougher runs with fewer k-points give the states these energies in meV per Cr, by the share of pairs that are opposed: this order (half of Cr2–Cr2 at 2.65 Å, half of Cr1–Cr2 at 2.79 Å, half of Cr1–Cr1 at 2.94 Å and all of Cr2–Cr2 at 4.74 Å), −16.4; half of Cr2–Cr2 at 2.65 Å, half of Cr1–Cr2 at 2.79 Å, all of Cr1–Cr1 at 2.94 Å and all of Cr2–Cr2 at 4.74 Å, −3.4; parallel (0.4 to 1.5 μB on Cr), 0; all of Cr2–Cr2 at 2.65 Å, all of Cr1–Cr2 at 2.79 Å, none of Cr1–Cr1 at 2.94 Å and none of Cr2–Cr2 at 4.74 Å (0.3 to 1.5 μB on Cr), +5.8. With each relaxed and with the full k-points, this state lies 20 meV per Cr below parallel spins. The list leaves out further states, from +4.6 up.", "This order strains the crystal by up to 0.4%, which is averaged out in the structure above.", "Band gap (r²SCAN+D3): none, so it is a metal. The density of states at the Fermi level, averaged over about 0.1 eV, is 0.48 per eV per atom."]}, "run_times": {"this_calculation": ["r²SCAN+D3 single point, 7 runs: from 4 s (7 atoms, 512 k-points, spin-polarised, light settings) to 10 s (14 atoms, 288 k-points, spin-polarised, light settings) on 4 vCPUs (AMD EPYC), summing to 48 s.", "r²SCAN+D3 single point, 12 runs (spin-polarised): from 4 s (14 atoms, 288 k-points, light settings) to 17 s (14 atoms, 768 k-points) on 16 vCPUs (AMD EPYC), summing to 84 s.", "r²SCAN+D3 relaxation, 5 runs (spin-polarised): from 6 s (7 atoms, 675 k-points, 7 steps) to 16 s (14 atoms, 288 k-points, 8 steps) on 16 vCPUs (AMD EPYC), summing to 55 s.", "r²SCAN+D3 relaxation (7 atoms, 675 k-points, 7 steps): 9 s on 4 vCPUs (AMD EPYC).", "r²SCAN+D3 single point, 4 runs (spin-polarised, light settings): from 14 s (7 atoms, 576 k-points) to 93 s (7 atoms, 512 k-points) on 4 vCPUs (AMD EPYC), summing to 3.1 min.", "r²SCAN+D3 single point, 2 runs (14 atoms, 288 k-points, spin-polarised, light settings): 24 to 29 s each on 16 vCPUs (AMD EPYC).", "r²SCAN+D3 relaxation, with its SCF unconverged (7 atoms, 576 k-points, spin-polarised, 5 steps): 34 s on 16 vCPUs (AMD EPYC).", "r²SCAN+D3 relaxation (7 atoms, 576 k-points, spin-polarised, 13 steps): 2.3 min on 16 vCPUs (AMD EPYC).", "r²SCAN+D3 single point with band energies (14 atoms, 972 k-points, bands at 575 k-points, spin-polarised): 15 s on 16 vCPUs (AMD EPYC).", "s-dftd3, D3 dispersion energies at several volumes (7 atoms): 1 s on 4 vCPUs (AMD EPYC).", "Together these used 2.0 vCPU-hours."]}}